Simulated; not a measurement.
{"formula": "Sr3Al2Sb4", "space_group": "C2/m", "property": "orbital make-up of the electronic states", "method": {"name": "r²SCAN+rVV10, with Löwdin's projections of the states", "program": "our DFT code", "known_error": "In our tests on 61 crystals, our DFT code and VASP agreed within 0.05 eV on a centre and 1 point on a share nine times in ten, but another choice of orbitals often changes a share by 10 to 60% of itself, and typically moves a centre by 0.1 eV, or by 0.3 for an early metal's d and 0.7 for a metal's p."}, "notes": ["Our DFT code projects the states on free atoms' orbitals, made orthogonal by Löwdin's method, and our own script averages over energy, so counts and shares are approximate.", "A shell's centre is the mean energy of the middle 80% of its filled states, over all its element's atoms, and its marks are the means around their 10% and 90% points. Its count includes its share of the bonds, so a formally empty shell has one too.", "Energies are from the Fermi level, and states are counted down to −17 eV. A shell may have gaps between its marks, so its centre is a mean and needn't be a level. Weight in a distant band can pull a mark far out, and the centre too.", "Densities of states are of both spins, and are converged to about 5%, except beside narrow peaks and in dips. Those at the Fermi level are averaged over about 0.1 eV, so beside a steep edge they take in its tail.", "The rest of the states lies in shells that aren't named, such as most elements' outer s, or in no orbital, as between the atoms. Most metals' empty p shells aren't projected on, so their neighbours' counts and shares take in part of that weight.", "The empty d shell of Sr is projected on for the shares, and not for the counts.", "The d shell of Sr is wide enough to take in part of the neighbours' states, so its weight at the Fermi level can be too high.", "These states are calculated without spin–orbit coupling, which would split Sb 5p."], "caution": "The crystal's structure or ground state is in some doubt; see the notes after the results.", "values": {"filled_shells": {"Al 3p": {"electrons_per_atom": 1.9, "centre_eV": null, "lower_mark_eV": null, "upper_mark_eV": -1.9}, "Sb 5s": {"electrons_per_atom": 1.6, "centre_eV": -9.26, "lower_mark_eV": -10.6, "upper_mark_eV": -5.1}, "Sb 5p": {"electrons_per_atom": 4.3, "centre_eV": -2.47, "lower_mark_eV": -4.9, "upper_mark_eV": -0.9}}, "states_at_the_fermi_level_per_eV_per_atom": 0.035, "mean_states_per_eV_per_atom_in_ranges_from_the_fermi_level": {"−1.5 to 0 eV": 0.37, "−0.3 to 0 eV": 0.071, "0 to 0.3 eV": 0.057, "0 to 1.5 eV": 0.33}, "shares_at_the_fermi_level_percent": {"Sb 5p": 52, "Sr 4d": 15, "Al 3p": 12, "Sb 5s": 4, "the rest": 17}, "states_at_the_fermi_level_per_eV_per_atom_of_its_element": {"Sr 4d": 0.016, "Al 3p": 0.019, "Sb 5s": 0.003, "Sb 5p": 0.04}}, "structure": {"cell": {"a": 16.776, "b": 4.415, "c": 8.085, "beta": 109.47}, "sites": [["Sr", "2a", 0, 0, 0], ["Sr", "4i", 0.1242, 0, 0.5437], ["Al", "4i", 0.3282, 0, 0.017], ["Sb", "4i", 0.2149, 0, 0.2032], ["Sb", "4i", 0.4744, 0, 0.2755]], "relaxed_in": "r²SCAN+rVV10", "starting_structure": "a calculated one from the Open Quantum Materials Database"}, "ground_state": {"method": "r²SCAN+rVV10", "program": "our DFT code", "energy_above_hull_meV_per_atom": 51, "magnetic_order": "none"}, "notes_on_the_results": {"notes": ["Part of Al 3p lies far down, among the s bands, which pull its lower mark down to −10.0 eV, and can pull its centre too, which comes out at −4.78 eV, so neither is given as a value.", "Within 1.5 eV of the Fermi level the density of states, per eV and atom and averaged over about 0.1 eV, is highest (0.80) at the upper end of that range. Within 1.5 eV of the Fermi level it is lowest (0.024) at +0.05 eV.", "The remaining notes are on the crystal's structure and ground state.", "The crystal lies 51 meV per atom above another structure of this formula, one built by analogy with a form of Sr₃Al₂As₄, in space group C2/c.", "The ground state's bands, in r²SCAN+rVV10, touch or overlap only slightly, and that functional can close a real gap."]}, "run_times": {"this_property": ["Our DFT code, r²SCAN+rVV10 single point with density of states, 2 runs (9 atoms, 320 k-points, 2,304-point k-mesh for the density of states): 59 to 60 s each on 16 vCPUs (AMD EPYC).", "Of these, the runs added for the analysis of the shells (methods run: r²SCAN+rVV10) used 16 vCPU-minutes.", "Of these, the runs added for the analysis of the Fermi level (methods run: r²SCAN+rVV10) used 16 vCPU-minutes.", "A calculation may also rest on runs that weren't added for it."]}}